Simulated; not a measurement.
{"formula": "TbB3O6", "space_group": "C2/c", "property": "large polarons", "method": {"name": "r²SCAN, by Fröhlich's model and Feynman's solution of it, from the band masses, the Born charges and the vibrations at Γ", "program": "our DFT code", "known_error": "In our tests on six simple semiconductors and halides, the electrons' coupling lay within 20% of the value that follows from measurements in five (listed by Devreese, arXiv:cond-mat/0004497) and was half of it in CuCl (whose measured phonon we took from memory), and holes, edges of d or f bands and compounds of Pb, Bi or Po weren't tested; none of those tests used our PAW files with 4f in the core."}, "notes": ["With 4f held in the core, the band edges are those of the other electrons, and the real crystal may have a 4f level between them.", "Masses are in electron masses, at the polar phonons' energy from each band edge, and α is the Fröhlich coupling. The model leaves out short-range forces, which can trap a carrier whatever its α.", "Here k is in the reciprocal vectors of the cell that is given.", "The remaining notes are on the crystal's structure and ground state.", "A real form can lie above another if it is made at high pressure or temperature. DFT can also misrank two forms, as r²SCAN puts rutile above anatase, and hcp Co above bcc.", "Tb is calculated as trivalent, with its 4f electrons held in the core, so their moment and levels are left out. Its PAW file is pslibrary's, regenerated with an added f projector that was set by agreement with VASP.", "Tb's filled 4f level can really lie above the anions' bands, and narrow the gap greatly.", "The gap in r²SCAN is usually too narrow, unless a real 4f level lies inside it."], "caution": "The crystal's structure or ground state is in some doubt; see the notes after the results.", "values": {"electron_frohlich_coupling": 5.38, "electron_polaron_binding_meV": 415, "electron_polaron_mass_m_e": null, "hole_frohlich_coupling": 4.61, "hole_polaron_binding_meV": 350, "hole_polaron_mass_m_e": null, "mean_longitudinal_polar_phonon_meV": 71}, "structure": {"cell": {"a": 9.613, "b": 7.992, "c": 6.178, "beta": 126.03}, "sites": [["Tb", "4e", 0, 0.2019, 0.25], ["B", "4e", 0, 0.7799, 0.25], ["B", "8f", 0.225, 0.4367, 0.0898], ["O", "8f", 0.1011, 0.3135, 0.997], ["O", "8f", 0.1045, 0.1094, 0.7055], ["O", "8f", 0.2005, 0.4061, 0.5061]], "relaxed_in": "r²SCAN", "starting_structure": "a measured one from the Crystallography Open Database"}, "ground_state": {"method": "r²SCAN", "program": "our DFT code", "energy_above_hull_meV_per_atom": 25, "magnetic_order_without_4f_moments": "none"}, "notes_on_the_results": {"notes": ["ε∞ is 3.15 and ε₀ is 8.78, and 1/ε∞ − 1/ε₀, as a mean over directions, is 0.204. The longitudinal polar modes that screen most lie between 30 and 187 meV. One mean stands for them only roughly.", "Electrons, at the zone-boundary point k = (0.5, 0.5, 0): the conductivity mass is 2.3, and α uses ⟨√m⟩² = 3.1. Summed over the polar modes, α is 5.38, and with a mean phonon of 71 meV the length √(ħ/2mω) is 4.1 Å. The polaron is bound by 415 meV, and its mass is 19. With the band's anisotropy, the coupling adds to the polaron's mass, to first order, as α = 7.67 would in a round band. By direction and band, the masses run from about 0.90 to 14 or more, so one mass stands for them only roughly. The polaron's mass counts as no value, since at so strong a coupling it rises steeply with any error in α, and the carrier may trap itself.", "Holes, at a point near k = (0, 0.76, 0): the conductivity mass is 2.2, and α uses ⟨√m⟩² = 2.3. Summed over the polar modes, α is 4.61, and with a mean phonon of 71 meV the length √(ħ/2mω) is 4.8 Å. The polaron is bound by 350 meV, and its mass is 8.7. With the band's anisotropy, the coupling adds to the polaron's mass, to first order, as α = 5.37 would in a round band. By direction and band, the masses run from about 1.1 to 6.7 or more, so one mass stands for them only roughly. So heavy a carrier, with so short a length, may really be a small polaron, which this model doesn't describe. The band is no ellipsoid, and by a rough estimate its warping could change the polaron's mass by over a fifth. So the polaron's mass counts as no value.", "Each band within 0.12 eV of an edge is calculated out to 0.4 Å⁻¹ from it, and interpolated smoothly between the calculated directions. The conductivity mass is from the carriers' mean squared speed in those bands, by Boltzmann's weights. Their kT is set to two fifths of the phonons' energy, so that a parabolic band's current would be carried at that energy.", "For the coupling and the range of masses, a band is taken as a parabola in each direction, which understates α and the polaron's mass where it flattens further out. Where it doesn't reach the phonons' energy, the parabola is fitted where it comes nearest to that, and is rough. In the coupling, a split-off band counts by its Boltzmann factor at 300 K, or is left out if it's over 0.04 eV away and flat in some direction. A polaron's mass is the conductivity mass times the factor that Feynman's whole solution gives for the ellipsoid that best fits its band.", "The remaining notes are on the crystal's structure and ground state.", "The crystal lies 25 meV per atom above another structure of this formula, one from the Materials Project in space group Pnma."]}, "run_times": {"this_property": ["Our DFT code, r²SCAN DFPT Γ-point phonons, permittivity and Born charges with their ground state (20 atoms, 45 k-points): 3.9 min on 16 vCPUs (AMD EPYC).", "Our DFT code, r²SCAN single point with band energies, 2 runs (20 atoms, 45 k-points): 14 s (bands at 189 k-points) and 14 s (bands at 197 k-points) on 16 vCPUs (AMD EPYC).", "Our DFT code, r²SCAN single point with band energies (20 atoms, 45 k-points, bands at 1 k-point): 8 s on 4 vCPUs (AMD EPYC).", "Together these used 71 vCPU-minutes."]}}